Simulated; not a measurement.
{"series": "On fluorinated β-Ga₂O₃(010), with 11.6 F per nm², M(NMe₂)₃ hands one NMe₂ to one Ga atom, and leaves with one of the surface's halogen atoms", "what_changes": "the central atom M", "about": "These values are gathered from the members' own records, and the series may have further members that aren't given here. A pair of members is compared in the methods that have both. The methods disagree on it if two put it in opposite orders, each by more than any stated margin, and it's otherwise too close to tell if one is within that margin. Signs are counted likewise. A percentage is null where the mean size is within the margin. Agreement between methods doesn't show that they're right.", "quantities": [{"quantity": "the barrier from the lowest earlier minimum on the surface to the saddle, in eV", "methods_and_checks": ["A model of a step in thermal atomic layer etching. Materials and reagents are varied systematically, so this pair needn't be a known or workable etch. A star marks what is bound to the surface. Each gas is the one written molecule, though some would condense or form dimers, as those of Al and Ga do strongly. Plane-wave PAW DFT on slabs in the DFT code, with no zero-point terms. A learned potential proposed the structures, r²SCAN+rVV10 converged them, and any other method is a single point on those. This sort missed our check against the temperatures at which chlorosilanes begin to exchange Cl for F on fluoride powders, which tests only an order. Over 14 cases, the path's highest point over the free reagent in r²SCAN+rVV10 put 16 of 22 like pairs (73%) in the measured order, where the mark was 75% and chance gives 50%. No other reagent or sort of surface was tested. Si(CH₃)₄, which doesn't react, lay above SiCl₄ on 5 of the 5 fluorides that have both values, where the mark was 5 of 6. No single step's measured barrier was found. RPBE has no dispersion term, so can put a state that dispersion binds, as it does a large adsorbed molecule, far too high. The methods' agreement is therefore also counted without it. A search with twice the effort and another seed led DFT to a highest saddle or a product over 0.1 eV lower in 8 of 28 repeated cases (by up to 1.19 eV), and to another sort of outcome in 3. On bare oxides alone, it found a lower one in 4 of 7. "], "members": [{"member": "B", "note": "F* + B(NMe₂)₃ → NMe₂* + BF(NMe₂)₂. NMe₂ is dimethylamide. B goes to a terminal F that isn't bonded to that Ga atom. The B–F bond forms before the path's start. A rough scan in DFT drew that bond out to 2.55 Å, where the N was still on the Ga, and the energy had reached the saddle's and was still rising. So the way into that adduct is unknown. In r²SCAN+rVV10 this path's own products lie 0.2 eV above the saddle. No path was converged up to one of its minima, so a higher saddle may lie there. It's on the prepared surface, which can rebuild to a lower form. Its own record lists a doubt.", "r²SCAN+rVV10": 0.65, "HSE06-D3(BJ)": 0.73, "rev-vdW-DF2": 0.64, "RPBE": 0.74}, {"member": "Ga", "note": "F* + Ga(NMe₂)₃ → NMe₂* + GaF(NMe₂)₂. NMe₂ is dimethylamide. Ga goes to a bridging F of the same Ga atom. The Ga–F bond is already made at the path's start, and its forming may have a barrier. In r²SCAN+rVV10 this path's own products lie 1.2 eV above the saddle. No path was converged up to one of its minima, so a higher saddle may lie there. It's on the prepared surface, which can rebuild to a lower form. Its own record lists a doubt.", "r²SCAN+rVV10": 1.48, "HSE06-D3(BJ)": 1.53, "rev-vdW-DF2": 1.43, "RPBE": 1.43}], "agreement": {"margin": 0.03, "all methods but RPBE": {"on_each_member's_sign": {"agree": 2, "disagree": 0}, "on_each_pair's_order": {"agree": 1, "disagree": 0}}, "all methods": {"on_each_member's_sign": {"agree": 2, "disagree": 0}, "on_each_pair's_order": {"agree": 1, "disagree": 0}}, "HSE06-D3(BJ) against r²SCAN+rVV10": {"on_each_member's_sign": {"agree": 2, "disagree": 0}, "on_each_pair's_order": {"agree": 1, "disagree": 0}, "mean_difference": 0.065, "mean_absolute_difference_as_percent_of_the_mean_size": 6.1, "mean_absolute_difference_in_changes_between_members_as_percent_of_their_mean_size": 3.6}, "rev-vdW-DF2 against r²SCAN+rVV10": {"on_each_member's_sign": {"agree": 2, "disagree": 0}, "on_each_pair's_order": {"agree": 1, "disagree": 0}, "mean_difference": -0.03, "mean_absolute_difference_as_percent_of_the_mean_size": 2.8, "mean_absolute_difference_in_changes_between_members_as_percent_of_their_mean_size": 4.8}, "RPBE against r²SCAN+rVV10": {"on_each_member's_sign": {"agree": 2, "disagree": 0}, "on_each_pair's_order": {"agree": 1, "disagree": 0}, "mean_difference": 0.02, "mean_absolute_difference_as_percent_of_the_mean_size": 6.6, "mean_absolute_difference_in_changes_between_members_as_percent_of_their_mean_size": 16.9}}}, {"quantity": "the largest rise on the whole way from the reactants to the products, any desorption included, in eV", "methods_and_checks": ["A model of a step in thermal atomic layer etching. Materials and reagents are varied systematically, so this pair needn't be a known or workable etch. A star marks what is bound to the surface. Each gas is the one written molecule, though some would condense or form dimers, as those of Al and Ga do strongly. Plane-wave PAW DFT on slabs in the DFT code, with no zero-point terms. A learned potential proposed the structures, r²SCAN+rVV10 converged them, and any other method is a single point on those. This sort missed our check against the temperatures at which chlorosilanes begin to exchange Cl for F on fluoride powders, which tests only an order. Over 14 cases, the path's highest point over the free reagent in r²SCAN+rVV10 put 16 of 22 like pairs (73%) in the measured order, where the mark was 75% and chance gives 50%. No other reagent or sort of surface was tested. Si(CH₃)₄, which doesn't react, lay above SiCl₄ on 5 of the 5 fluorides that have both values, where the mark was 5 of 6. No single step's measured barrier was found. RPBE has no dispersion term, so can put a state that dispersion binds, as it does a large adsorbed molecule, far too high. The methods' agreement is therefore also counted without it. A search with twice the effort and another seed led DFT to a highest saddle or a product over 0.1 eV lower in 8 of 28 repeated cases (by up to 1.19 eV), and to another sort of outcome in 3. On bare oxides alone, it found a lower one in 4 of 7. "], "members": [{"member": "B", "note": "F* + B(NMe₂)₃ → NMe₂* + BF(NMe₂)₂. NMe₂ is dimethylamide. B goes to a terminal F that isn't bonded to that Ga atom. The B–F bond forms before the path's start. A rough scan in DFT drew that bond out to 2.55 Å, where the N was still on the Ga, and the energy had reached the saddle's and was still rising. So the way into that adduct is unknown. In r²SCAN+rVV10 this path's own products lie 0.2 eV above the saddle. No path was converged up to one of its minima, so a higher saddle may lie there. It's on the prepared surface, which can rebuild to a lower form. In r²SCAN+rVV10 it is the leaving molecule's desorption (with any later settling of the surface), after the exchange, from the most strongly bound state that a separate search found, into which no path was calculated. Along the path alone it's 0.87 eV. Its own record lists a doubt. ", "HSE06-D3(BJ)": 0.95, "rev-vdW-DF2": 0.82, "RPBE": 1.4}, {"member": "Ga", "note": "F* + Ga(NMe₂)₃ → NMe₂* + GaF(NMe₂)₂. NMe₂ is dimethylamide. Ga goes to a bridging F of the same Ga atom. The Ga–F bond is already made at the path's start, and its forming may have a barrier. In r²SCAN+rVV10 this path's own products lie 1.2 eV above the saddle. No path was converged up to one of its minima, so a higher saddle may lie there. It's on the prepared surface, which can rebuild to a lower form. In r²SCAN+rVV10 it is the leaving molecule's desorption (with any later settling of the surface), after the exchange, from the most strongly bound state that was found, into which no path was calculated. Along the path alone it's 2.71 eV. Its own record lists a doubt. ", "HSE06-D3(BJ)": 2.81, "rev-vdW-DF2": 2.47, "RPBE": 1.43}]}, {"quantity": "the saddle's energy from the gas, in eV", "methods_and_checks": ["A model of a step in thermal atomic layer etching. Materials and reagents are varied systematically, so this pair needn't be a known or workable etch. A star marks what is bound to the surface. Each gas is the one written molecule, though some would condense or form dimers, as those of Al and Ga do strongly. Plane-wave PAW DFT on slabs in the DFT code, with no zero-point terms. A learned potential proposed the structures, r²SCAN+rVV10 converged them, and any other method is a single point on those. This sort missed our check against the temperatures at which chlorosilanes begin to exchange Cl for F on fluoride powders, which tests only an order. Over 14 cases, the path's highest point over the free reagent in r²SCAN+rVV10 put 16 of 22 like pairs (73%) in the measured order, where the mark was 75% and chance gives 50%. No other reagent or sort of surface was tested. Si(CH₃)₄, which doesn't react, lay above SiCl₄ on 5 of the 5 fluorides that have both values, where the mark was 5 of 6. No single step's measured barrier was found. RPBE has no dispersion term, so can put a state that dispersion binds, as it does a large adsorbed molecule, far too high. The methods' agreement is therefore also counted without it. A search with twice the effort and another seed led DFT to a highest saddle or a product over 0.1 eV lower in 8 of 28 repeated cases (by up to 1.19 eV), and to another sort of outcome in 3. On bare oxides alone, it found a lower one in 4 of 7. "], "members": [{"member": "B", "note": "F* + B(NMe₂)₃ → NMe₂* + BF(NMe₂)₂. NMe₂ is dimethylamide. B goes to a terminal F that isn't bonded to that Ga atom. The B–F bond forms before the path's start. A rough scan in DFT drew that bond out to 2.55 Å, where the N was still on the Ga, and the energy had reached the saddle's and was still rising. So the way into that adduct is unknown. In r²SCAN+rVV10 this path's own products lie 0.2 eV above the saddle. No path was converged up to one of its minima, so a higher saddle may lie there. It's on the prepared surface, which can rebuild to a lower form. Its own record lists a doubt.", "r²SCAN+rVV10": -0.73, "HSE06-D3(BJ)": -0.49, "rev-vdW-DF2": -0.41, "RPBE": 1.4}, {"member": "Ga", "note": "F* + Ga(NMe₂)₃ → NMe₂* + GaF(NMe₂)₂. NMe₂ is dimethylamide. Ga goes to a bridging F of the same Ga atom. The Ga–F bond is already made at the path's start, and its forming may have a barrier. In r²SCAN+rVV10 this path's own products lie 1.2 eV above the saddle. No path was converged up to one of its minima, so a higher saddle may lie there. It's on the prepared surface, which can rebuild to a lower form. Its own record lists a doubt.", "r²SCAN+rVV10": -2.45, "HSE06-D3(BJ)": -2.17, "rev-vdW-DF2": -1.93, "RPBE": 0.25}], "agreement": {"margin": 0.03, "all methods but RPBE": {"on_each_member's_sign": {"agree": 2, "disagree": 0}, "on_each_pair's_order": {"agree": 1, "disagree": 0}}, "all methods": {"on_each_member's_sign": {"agree": 0, "disagree": 2}, "on_each_pair's_order": {"agree": 1, "disagree": 0}}, "HSE06-D3(BJ) against r²SCAN+rVV10": {"on_each_member's_sign": {"agree": 2, "disagree": 0}, "on_each_pair's_order": {"agree": 1, "disagree": 0}, "mean_difference": 0.26, "mean_absolute_difference_as_percent_of_the_mean_size": 16.4, "mean_absolute_difference_in_changes_between_members_as_percent_of_their_mean_size": 2.3}, "rev-vdW-DF2 against r²SCAN+rVV10": {"on_each_member's_sign": {"agree": 2, "disagree": 0}, "on_each_pair's_order": {"agree": 1, "disagree": 0}, "mean_difference": 0.42, "mean_absolute_difference_as_percent_of_the_mean_size": 26.4, "mean_absolute_difference_in_changes_between_members_as_percent_of_their_mean_size": 11.6}, "RPBE against r²SCAN+rVV10": {"on_each_member's_sign": {"agree": 0, "disagree": 2}, "on_each_pair's_order": {"agree": 1, "disagree": 0}, "mean_difference": 2.42, "mean_absolute_difference_as_percent_of_the_mean_size": 151.9, "mean_absolute_difference_in_changes_between_members_as_percent_of_their_mean_size": 33.1}}}, {"quantity": "the adsorption energy, in eV", "methods_and_checks": ["A model of a step in thermal atomic layer etching. Materials and reagents are varied systematically, so this pair needn't be a known or workable etch. A star marks what is bound to the surface. Each gas is the one written molecule, though some would condense or form dimers, as those of Al and Ga do strongly. Plane-wave PAW DFT on slabs in the DFT code, with no zero-point terms. A learned potential proposed the structures, r²SCAN+rVV10 converged them, and any other method is a single point on those. This sort missed our check against the temperatures at which chlorosilanes begin to exchange Cl for F on fluoride powders, which tests only an order. Over 14 cases, the path's highest point over the free reagent in r²SCAN+rVV10 put 16 of 22 like pairs (73%) in the measured order, where the mark was 75% and chance gives 50%. No other reagent or sort of surface was tested. Si(CH₃)₄, which doesn't react, lay above SiCl₄ on 5 of the 5 fluorides that have both values, where the mark was 5 of 6. No single step's measured barrier was found. RPBE has no dispersion term, so can put a state that dispersion binds, as it does a large adsorbed molecule, far too high. The methods' agreement is therefore also counted without it. A search with twice the effort and another seed led DFT to a highest saddle or a product over 0.1 eV lower in 8 of 28 repeated cases (by up to 1.19 eV), and to another sort of outcome in 3. On bare oxides alone, it found a lower one in 4 of 7. "], "members": [{"member": "B", "note": "F* + B(NMe₂)₃ → NMe₂* + BF(NMe₂)₂. NMe₂ is dimethylamide. It's on the prepared surface, which can rebuild to a lower form. Its own record lists a doubt.", "r²SCAN+rVV10": -1.38, "HSE06-D3(BJ)": -1.22, "rev-vdW-DF2": -1.05, "RPBE": 0.65}, {"member": "Ga", "note": "F* + Ga(NMe₂)₃ → NMe₂* + GaF(NMe₂)₂. NMe₂ is dimethylamide. The gas is bound as an adduct, by its Ga to the surface's F. It's on the prepared surface, which can rebuild to a lower form. Its own record lists a doubt.", "r²SCAN+rVV10": -3.93, "HSE06-D3(BJ)": -3.7, "rev-vdW-DF2": -3.37, "RPBE": -1.18}], "agreement": {"margin": 0.03, "all methods but RPBE": {"on_each_member's_sign": {"agree": 2, "disagree": 0}, "on_each_pair's_order": {"agree": 1, "disagree": 0}}, "all methods": {"on_each_member's_sign": {"agree": 1, "disagree": 1}, "on_each_pair's_order": {"agree": 1, "disagree": 0}}, "HSE06-D3(BJ) against r²SCAN+rVV10": {"on_each_member's_sign": {"agree": 2, "disagree": 0}, "on_each_pair's_order": {"agree": 1, "disagree": 0}, "mean_difference": 0.195, "mean_absolute_difference_as_percent_of_the_mean_size": 7.3, "mean_absolute_difference_in_changes_between_members_as_percent_of_their_mean_size": 2.7}, "rev-vdW-DF2 against r²SCAN+rVV10": {"on_each_member's_sign": {"agree": 2, "disagree": 0}, "on_each_pair's_order": {"agree": 1, "disagree": 0}, "mean_difference": 0.445, "mean_absolute_difference_as_percent_of_the_mean_size": 16.8, "mean_absolute_difference_in_changes_between_members_as_percent_of_their_mean_size": 9.0}, "RPBE against r²SCAN+rVV10": {"on_each_member's_sign": {"agree": 1, "disagree": 1}, "on_each_pair's_order": {"agree": 1, "disagree": 0}, "mean_difference": 2.39, "mean_absolute_difference_as_percent_of_the_mean_size": 90.0, "mean_absolute_difference_in_changes_between_members_as_percent_of_their_mean_size": 28.2}}}, {"quantity": "the reaction energy, in eV", "methods_and_checks": ["A model of a step in thermal atomic layer etching. Materials and reagents are varied systematically, so this pair needn't be a known or workable etch. A star marks what is bound to the surface. Each gas is the one written molecule, though some would condense or form dimers, as those of Al and Ga do strongly. Plane-wave PAW DFT on slabs in the DFT code, with no zero-point terms. A learned potential proposed the structures, r²SCAN+rVV10 converged them, and any other method is a single point on those. This sort missed our check against the temperatures at which chlorosilanes begin to exchange Cl for F on fluoride powders, which tests only an order. Over 14 cases, the path's highest point over the free reagent in r²SCAN+rVV10 put 16 of 22 like pairs (73%) in the measured order, where the mark was 75% and chance gives 50%. No other reagent or sort of surface was tested. Si(CH₃)₄, which doesn't react, lay above SiCl₄ on 5 of the 5 fluorides that have both values, where the mark was 5 of 6. No single step's measured barrier was found. RPBE has no dispersion term, so can put a state that dispersion binds, as it does a large adsorbed molecule, far too high. The methods' agreement is therefore also counted without it. A search with twice the effort and another seed led DFT to a highest saddle or a product over 0.1 eV lower in 8 of 28 repeated cases (by up to 1.19 eV), and to another sort of outcome in 3. On bare oxides alone, it found a lower one in 4 of 7. "], "members": [{"member": "B", "note": "F* + B(NMe₂)₃ → NMe₂* + BF(NMe₂)₂. NMe₂ is dimethylamide. It's on the prepared surface, which can rebuild to a lower form. The surface after is in the lowest form that was found with the ligand on that atom, and not the path's own. Its own record lists a doubt.", "r²SCAN+rVV10": -1.19, "rev-vdW-DF2": -1.18, "RPBE": -0.87, "HSE06-D3(BJ)": -1.23, "ωB97M-V": -1.22}, {"member": "Ga", "note": "F* + Ga(NMe₂)₃ → NMe₂* + GaF(NMe₂)₂. NMe₂ is dimethylamide. It's on the prepared surface, which can rebuild to a lower form. Its own record lists a doubt.", "r²SCAN+rVV10": -1.21, "HSE06-D3(BJ)": -1.25, "rev-vdW-DF2": -1.26, "RPBE": -0.89}], "agreement": {"margin": 0.03, "all methods but RPBE": {"on_each_member's_sign": {"agree": 2, "disagree": 0}, "on_each_pair's_order": {"agree": 0, "disagree": 0, "too_close_to_tell": 1}}, "all methods": {"on_each_member's_sign": {"agree": 2, "disagree": 0}, "on_each_pair's_order": {"agree": 0, "disagree": 0, "too_close_to_tell": 1}}, "rev-vdW-DF2 against r²SCAN+rVV10": {"on_each_member's_sign": {"agree": 2, "disagree": 0}, "on_each_pair's_order": {"agree": 0, "disagree": 0, "too_close_to_tell": 1}, "mean_difference": -0.02, "mean_absolute_difference_as_percent_of_the_mean_size": 2.5, "mean_absolute_difference_in_changes_between_members_as_percent_of_their_mean_size": null}, "HSE06-D3(BJ) against r²SCAN+rVV10": {"on_each_member's_sign": {"agree": 2, "disagree": 0}, "on_each_pair's_order": {"agree": 0, "disagree": 0, "too_close_to_tell": 1}, "mean_difference": -0.04, "mean_absolute_difference_as_percent_of_the_mean_size": 3.3, "mean_absolute_difference_in_changes_between_members_as_percent_of_their_mean_size": null}, "RPBE against r²SCAN+rVV10": {"on_each_member's_sign": {"agree": 2, "disagree": 0}, "on_each_pair's_order": {"agree": 0, "disagree": 0, "too_close_to_tell": 1}, "mean_difference": 0.32, "mean_absolute_difference_as_percent_of_the_mean_size": 26.7, "mean_absolute_difference_in_changes_between_members_as_percent_of_their_mean_size": null}}}]}